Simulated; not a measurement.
{"formula": "VWMo6", "space_group": "Cmmm", "property": "orbital make-up of the electronic states", "method": {"name": "r²SCAN, with Löwdin's projections of the states", "program": "our DFT code", "known_error": "In our tests on 61 crystals, our DFT code and VASP agreed within 0.05 eV on a centre and 1 point on a share nine times in ten, but another choice of orbitals often changes a share by 10 to 60% of itself, and typically moves a centre by 0.1 eV, or by 0.3 for an early metal's d and 0.7 for a metal's p."}, "notes": ["Our DFT code projects the states on free atoms' orbitals, made orthogonal by Löwdin's method, and our own script averages over energy, so counts and shares are approximate.", "A shell's centre is the mean energy of the middle 80% of its filled states, over all its element's atoms, and its marks are the means around their 10% and 90% points. Its count includes its share of the bonds, so a formally empty shell has one too.", "Energies are from the Fermi level, and states are counted down to −17 eV. A shell may have gaps between its marks, so its centre is a mean and needn't be a level. Weight in a distant band can pull a mark far out, and the centre too.", "Densities of states are of both spins, and are converged to about 5%, except beside narrow peaks and in dips. Those at the Fermi level are averaged over about 0.1 eV, so beside a steep edge they take in its tail.", "The rest of the states lies in shells that aren't named, such as most elements' outer s, or in no orbital, as between the atoms. Most metals' empty p shells aren't projected on, so their neighbours' counts and shares take in part of that weight.", "These states are calculated without spin–orbit coupling, which would split W 5d."], "structure": {"cell": {"a": 6.268, "b": 8.863, "c": 4.427}, "sites": [["V", "2a", 0, 0, 0], ["W", "2b", 0.5, 0, 0], ["Mo", "4e", 0.25, 0.25, 0], ["Mo", "4h", 0.2473, 0, 0.5], ["Mo", "4j", 0, 0.2487, 0.5]], "relaxed_in": "r²SCAN", "starting_structure": "a calculated one from the Alexandria database"}, "values": {"filled_shells": {"V 3d": {"electrons_per_atom": 3.8, "centre_eV": -1.95, "lower_mark_eV": -4.0, "upper_mark_eV": -0.7}, "W 5d": {"electrons_per_atom": 4.8, "centre_eV": -2.97, "lower_mark_eV": -4.7, "upper_mark_eV": -1.1}, "Mo 4d": {"electrons_per_atom": 5.2, "centre_eV": -2.85, "lower_mark_eV": -4.7, "upper_mark_eV": -1.1}}, "states_at_the_fermi_level_per_eV_per_atom": 0.47, "mean_states_per_eV_per_atom_in_ranges_from_the_fermi_level": {"−1.5 to 0 eV": 0.79, "−0.3 to 0 eV": 0.47, "0 to 0.3 eV": 0.56, "0 to 1.5 eV": 0.86}, "shares_at_the_fermi_level_percent": {"Mo 4d": 64, "V 3d": 14, "W 5d": 8, "the rest": 14}, "states_at_the_fermi_level_per_eV_per_atom_of_its_element": {"V 3d": 0.55, "W 5d": 0.29, "Mo 4d": 0.4}}, "ground_state": {"method": "r²SCAN", "program": "our DFT code", "energy_above_hull_meV_per_atom": 2, "magnetic_order": "none"}, "notes_on_the_results": {"notes": ["Within 1.5 eV of the Fermi level the density of states, per eV and atom and averaged over about 0.1 eV, is highest (1.43) at −1.35 eV. Within 1.5 eV of the Fermi level it is lowest (0.38) at −0.35 eV."]}, "run_times": {"this_property": ["Our DFT code, r²SCAN single point with density of states (8 atoms, 392 k-points, 2,535-point k-mesh for the density of states): 21 s on 16 vCPUs (AMD EPYC)."]}}